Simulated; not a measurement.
{"material": "amorphous SiO₂/largely crystalline HfO₂ with an oxide layer of 75% Be and 25% Ce", "family": "dipole layers between amorphous silica and largely crystalline hafnia", "design": {"dopant": "Be", "codopant": "Ce", "share": 25}, "added_cations_1e14_per_cm2": {"Be": 5.44, "Ce": 1.81}, "method": "Learned potentials made this structure. NEP89 quenched the two films, and PET-MAD relaxed them, and then, with every mass set to 25 u, melted the middle of the stack at 5000 K, held it at 3200 K for 4.5 ps, cooled it to 1400 K in 9 ps and then to 100 K, and relaxed it. r²SCAN at 500 eV (PAW, Γ point, dipole correction) then relaxed it for up to 12 steps, towards 0.12 eV/Å. Atoms tagged 0 stayed where the potentials put them, and those tagged 2 moved as one body. The undoped stacks' and crystalline oxides' values were calculated beforehand in the DFT code, with the same PAW files. A threshold shift is the vacuum step of a blank, which is the same stack with a layer of HfO₂, less this stack's.", "check_against_measurements": "This method missed its check: for six elements, differences between mean shifts were 0.32 V off, where 0.25 was allowed and predicting no change gives 0.44. That supports a large change's direction, and not its size. The other quantities are unchecked. No measured shift was compared for Be. No measured shift was compared for Ce.", "limits": "There is no silicon channel, gate metal or fixed charge, and the layer was put at the interface by hand. The potentials have no explicit long-range electrostatics. PET-MAD's energies favour large dipoles more than r²SCAN's do, so it probably exaggerates differences between layers. The slab's free faces can set its gap. The melt's height is fixed by an assumed volume for each oxide, which the added thickness mostly repeats.", "note": "This is one small glass. Its step scatters from glass to glass by 0.6 to 1.2 V, depending on the layer, so only the mean of many is a prediction. A state's shares are as the DFT code divides it among the atoms, and another division would give other shares.", "zero_of_the_shifts": "The blank only adds HfO₂ to HfO₂, which should shift nothing, yet its vacuum step lies 0.26 ± 0.05 V from that of the stack with no layer, for an unknown cause. So the zero of these shifts is unsure by about that much, and those from the blank were mostly more negative than the measured ones. This layer's mean shift is negative from the blank and positive from the stack with no layer, so the calculation doesn't show which way it moves a threshold.", "threshold_shift_of_all_cells_V": {"mean": -0.1, "standard_error": 0.067, "cells": 124, "mean_from_the_stack_with_no_layer": 0.153}, "r2SCAN": {"vacuum_step_hafnia_less_silica_eV": -1.773, "slab_gap_eV": 1.226, "highest_filled_state_shares": {"O": 0.9, "Si": 0.0, "Hf": 0.04, "Be": 0.01, "Ce": 0.04}, "lowest_empty_state_shares": {"O": 0.06, "Si": 0.0, "Hf": 0.0, "Be": 0.0, "Ce": 0.93}, "threshold_shift_V": 0.165, "largest_force_left_eV_per_angstrom": 0.07, "dopants": {"Be": {"effective_coordination_number": 3.24, "oxygen_bond_angstrom": 1.594, "share_of_its_oxygens_on_Si": 0.1, "share_of_its_oxygens_on_Hf": 0.9}, "Ce": {"effective_coordination_number": 5.52, "oxygen_bond_angstrom": 2.263, "share_of_its_oxygens_on_Si": 0.23, "share_of_its_oxygens_on_Hf": 0.85}}, "Si_O_Si_bridges": 43, "oxygens_on_one_Si": 10, "O_O_bonds": 0}, "structure_from_the_learned_potentials": {"cell_angstrom": [10.5, 10.5, 28.0], "elements": "O O O Si O Si O Si O O O Si Si O Si O Si O O Si O O O Si Si O O O Si Si O Si O Si O Si O Si O Si O O Si O Si O O O O Si O O O O O O O O O O Si O Si O Si O O O O O Si O Hf Hf O Hf O O O O O O Hf O Hf Hf O Hf O Hf O O O O O Hf Hf Hf O O Hf O Hf O O O O Hf Hf O O O Hf O O O Hf O O Hf O O O Hf O O O O O O Hf O Hf O O O Hf O O Hf O O Hf O Be Ce O Be O O O Be O Be O O Be O Be Ce O O", "tags": "111010011010001111101001000000111001010101100100101101010011110010001110222112122122121111221112111212121121212122121122212221212111212212121221111111111111111111", "positions_angstrom": [[2.575, 5.771, 9.917], [3.495, 1.553, 11.617], [4.851, 0.325, 9.867], [3.048, 6.274, 8.474], [5.742, 5.853, 9.869], [3.704, 4.766, 6.008], [3.866, 1.414, 7.519], [5.812, 9.096, 11.628], [9.425, 0.366, 12.075], [5.513, 8.206, 5.394], [6.74, 4.78, 12.084], [8.765, 9.824, 6.326], [5.03, 0.634, 8.336], [2.208, 0.648, 5.57], [3.566, 0.118, 10.798], [7.888, 9.148, 14.606], [5.636, 7.246, 9.065], [10.269, 8.521, 12.884], [8.501, 1.533, 9.851], [8.962, 6.721, 6.518], [8.708, 1.185, 14.971], [8.94, 5.704, 7.797], [10.147, 10.12, 5.482], [2.471, 5.649, 11.541], [7.987, 1.631, 8.313], [7.657, 6.452, 5.547], [0.04, 3.918, 8.955], [5.44, 9.821, 7.444], [5.764, 9.775, 5.837], [8.961, 4.293, 8.594], [4.167, 9.521, 11.867], [6.895, 7.889, 14.306], [0.651, 1.364, 8.991], [3.611, 1.467, 5.918], [2.461, 5.691, 5.406], [7.789, 3.985, 13.068], [8.666, 0.412, 7.516], [9.108, 1.757, 11.325], [1.766, 6.825, 7.652], [1.01, 10.298, 9.12], [6.324, 6.992, 7.591], [7.845, 4.315, 9.8], [3.653, 3.096, 10.957], [6.371, 1.542, 8.386], [6.106, 6.777, 5.986], [3.387, 6.017, 14.881], [8.414, 3.063, 7.664], [5.112, 5.533, 5.582], [2.498, 10.155, 9.729], [1.471, 6.856, 6.043], [6.096, 8.377, 10.182], [0.112, 9.493, 10.224], [4.819, 0.511, 5.242], [3.297, 4.264, 11.997], [8.879, 8.308, 6.923], [5.181, 3.377, 10.412], [3.632, 4.993, 7.629], [3.628, 3.132, 5.596], [3.263, 6.898, 12.162], [0.021, 2.578, 11.193], [0.088, 9.747, 11.873], [5.962, 7.98, 12.885], [1.202, 9.896, 5.988], [1.726, 8.403, 5.509], [6.384, 4.535, 10.528], [1.096, 9.805, 7.593], [4.09, 7.516, 8.672], [7.354, 10.024, 5.51], [7.998, 2.504, 12.259], [2.421, 3.035, 9.878], [0.818, 2.768, 9.783], [10.402, 6.494, 5.776], [4.133, 9.355, 22.324], [9.39, 9.35, 22.336], [5.28, 0.602, 22.758], [1.304, 0.731, 17.126], [1.252, 1.207, 19.111], [0.354, 2.35, 20.94], [10.397, 2.233, 16.864], [5.605, 5.854, 20.939], [5.276, 4.105, 22.753], [9.571, 6.628, 16.684], [4.129, 5.852, 22.324], [8.136, 2.35, 20.753], [9.673, 7.765, 14.629], [1.471, 0.602, 21.222], [7.072, 5.862, 16.985], [2.839, 0.305, 13.729], [1.531, 10.399, 12.272], [8.308, 6.07, 18.569], [0.356, 9.352, 20.941], [8.131, 5.854, 20.752], [4.244, 1.673, 14.22], [1.617, 6.257, 16.969], [4.178, 8.419, 18.317], [1.466, 7.601, 21.218], [6.858, 3.9, 16.726], [3.361, 2.779, 15.711], [2.897, 1.951, 17.495], [2.84, 0.607, 22.697], [3.988, 7.482, 13.886], [0.033, 7.597, 22.751], [5.655, 7.49, 17.507], [5.275, 7.603, 22.755], [9.905, 4.625, 18.379], [8.008, 6.745, 14.191], [8.094, 0.603, 22.715], [10.48, 4.768, 16.43], [4.13, 2.352, 22.326], [9.067, 0.074, 18.468], [2.879, 5.849, 20.735], [1.834, 9.445, 17.754], [1.467, 4.1, 21.219], [2.885, 9.363, 20.736], [10.161, 9.181, 16.127], [5.611, 9.355, 20.944], [8.085, 10.341, 16.53], [8.821, 3.911, 15.87], [2.836, 4.104, 22.692], [9.388, 2.348, 22.336], [0.351, 5.849, 20.936], [0.462, 6.048, 14.591], [8.091, 7.603, 22.709], [6.721, 4.103, 21.235], [0.033, 4.099, 22.754], [6.285, 0.422, 15.737], [2.883, 2.35, 20.735], [1.799, 4.082, 15.649], [2.837, 7.604, 22.687], [7.178, 8.837, 17.279], [0.451, 7.911, 17.599], [4.571, 5.75, 17.95], [9.385, 5.848, 22.335], [9.24, 4.578, 13.177], [8.09, 4.102, 22.709], [8.14, 9.36, 20.754], [2.822, 5.766, 18.607], [0.037, 0.599, 22.756], [1.816, 7.521, 19.185], [6.725, 0.604, 21.239], [6.801, 7.301, 19.209], [5.61, 2.352, 20.945], [6.72, 7.603, 21.236], [5.632, 7.641, 15.296], [9.059, 2.338, 15.916], [6.73, 1.149, 13.95], [1.891, 1.156, 15.212], [8.857, 9.266, 19.288], [3.066, 9.073, 14.526], [6.626, 10.368, 12.086], [9.506, 7.873, 18.976], [2.025, 5.67, 15.335], [7.347, 4.11, 18.875], [0.061, 5.287, 13.157], [2.005, 3.977, 19.086], [5.001, 3.474, 16.425], [2.856, 8.84, 18.891], [7.82, 2.026, 17.228], [2.389, 2.416, 19.019], [9.286, 2.458, 18.78], [6.912, 3.462, 14.352], [0.97, 5.472, 11.992]]}, "structure_after_r2SCAN": {"cell_angstrom": [10.5, 10.5, 28.0], "elements": "O O O Si O Si O Si O O O Si Si O Si O Si O O Si O O O Si Si O O O Si Si O Si O Si O Si O Si O Si O O Si O Si O O O O Si O O O O O O O O O O Si O Si O Si O O O O O Si O Hf Hf O Hf O O O O O O Hf O Hf Hf O Hf O Hf O O O O O Hf Hf Hf O O Hf O Hf O O O O Hf Hf O O O Hf O O O Hf O O Hf O O O Hf O O O O O O Hf O Hf O O O Hf O O Hf O O Hf O Be Ce O Be O O O Be O Be O O Be O Be Ce O O", "tags": "111010011010001111101001000000111001010101100100101101010011110010001110222112122122121111221112111212121121212122121122212221212111212212121221111111111111111111", "positions_angstrom": [[2.595, 5.75, 9.907], [3.483, 1.552, 11.601], [4.842, 0.335, 9.866], [3.048, 6.274, 8.474], [5.738, 5.856, 9.869], [3.704, 4.766, 6.008], [3.866, 1.414, 7.519], [5.837, 9.122, 11.576], [9.456, 0.362, 12.06], [5.513, 8.206, 5.394], [6.76, 4.792, 12.068], [8.765, 9.824, 6.326], [5.03, 0.634, 8.336], [2.208, 0.648, 5.57], [3.55, 0.111, 10.785], [7.934, 9.114, 14.564], [5.635, 7.243, 9.055], [10.301, 8.5, 12.843], [8.514, 1.538, 9.847], [8.962, 6.721, 6.518], [8.733, 1.173, 14.9], [8.94, 5.704, 7.797], [10.147, 10.12, 5.482], [2.51, 5.657, 11.526], [7.987, 1.631, 8.313], [7.657, 6.452, 5.547], [0.04, 3.918, 8.955], [5.44, 9.821, 7.444], [5.764, 9.775, 5.837], [8.961, 4.293, 8.594], [4.195, 9.533, 11.856], [6.934, 7.875, 14.232], [0.68, 1.362, 8.999], [3.611, 1.467, 5.918], [2.461, 5.691, 5.406], [7.829, 4.008, 13.033], [8.666, 0.412, 7.516], [9.133, 1.754, 11.316], [1.766, 6.825, 7.652], [1.02, 10.292, 9.113], [6.324, 6.992, 7.591], [7.846, 4.315, 9.795], [3.662, 3.101, 10.947], [6.371, 1.542, 8.386], [6.106, 6.777, 5.986], [3.403, 6.086, 14.828], [8.414, 3.063, 7.664], [5.112, 5.533, 5.582], [2.511, 10.116, 9.706], [1.471, 6.856, 6.043], [6.106, 8.393, 10.14], [0.11, 9.478, 10.199], [4.819, 0.511, 5.242], [3.325, 4.27, 11.994], [8.879, 8.308, 6.923], [5.196, 3.37, 10.416], [3.632, 4.993, 7.629], [3.628, 3.132, 5.596], [3.306, 6.923, 12.108], [0.042, 2.577, 11.192], [0.106, 9.734, 11.84], [6.009, 8.002, 12.822], [1.202, 9.896, 5.988], [1.726, 8.403, 5.509], [6.388, 4.54, 10.516], [1.096, 9.805, 7.593], [4.09, 7.516, 8.672], [7.354, 10.024, 5.51], [8.025, 2.519, 12.243], [2.432, 3.048, 9.873], [0.832, 2.773, 9.777], [10.402, 6.494, 5.776], [4.167, 9.327, 22.235], [9.424, 9.322, 22.247], [5.314, 0.574, 22.669], [1.34, 0.711, 17.06], [1.291, 1.185, 19.03], [0.388, 2.322, 20.851], [10.44, 2.22, 16.787], [5.639, 5.826, 20.85], [5.31, 4.077, 22.664], [9.604, 6.597, 16.621], [4.163, 5.823, 22.234], [8.17, 2.322, 20.664], [9.695, 7.737, 14.582], [1.505, 0.574, 21.133], [7.097, 5.853, 16.896], [2.87, 0.326, 13.662], [1.562, 10.378, 12.213], [8.342, 6.05, 18.473], [0.39, 9.324, 20.852], [8.165, 5.825, 20.664], [4.295, 1.672, 14.153], [1.648, 6.249, 16.894], [4.213, 8.408, 18.241], [1.5, 7.572, 21.129], [6.905, 3.898, 16.588], [3.406, 2.756, 15.656], [2.948, 1.918, 17.43], [2.874, 0.578, 22.608], [4.028, 7.525, 13.828], [0.067, 7.568, 22.662], [5.685, 7.48, 17.425], [5.309, 7.574, 22.666], [9.959, 4.613, 18.321], [8.033, 6.719, 14.108], [8.128, 0.574, 22.626], [10.548, 4.728, 16.366], [4.164, 2.323, 22.237], [9.087, 0.07, 18.397], [2.913, 5.82, 20.646], [1.864, 9.422, 17.679], [1.501, 4.072, 21.13], [2.918, 9.335, 20.647], [10.195, 9.156, 16.06], [5.645, 9.327, 20.856], [8.108, 10.329, 16.451], [8.888, 3.895, 15.81], [2.87, 4.075, 22.603], [9.422, 2.319, 22.247], [0.385, 5.821, 20.847], [0.506, 6.03, 14.541], [8.124, 7.574, 22.62], [6.755, 4.074, 21.146], [0.067, 4.071, 22.665], [6.297, 0.377, 15.66], [2.917, 2.322, 20.646], [1.875, 4.085, 15.585], [2.871, 7.576, 22.598], [7.212, 8.828, 17.235], [0.477, 7.891, 17.533], [4.596, 5.729, 17.865], [9.419, 5.82, 22.246], [9.285, 4.581, 13.124], [8.124, 4.073, 22.62], [8.174, 9.332, 20.664], [2.856, 5.74, 18.522], [0.071, 0.571, 22.667], [1.847, 7.499, 19.1], [6.759, 0.575, 21.15], [6.831, 7.269, 19.122], [5.644, 2.324, 20.856], [6.754, 7.575, 21.147], [5.675, 7.64, 15.225], [9.094, 2.319, 15.856], [6.73, 1.175, 13.89], [1.929, 1.155, 15.149], [8.854, 9.244, 19.188], [3.116, 9.114, 14.487], [6.653, 10.39, 12.028], [9.532, 7.856, 18.908], [2.05, 5.689, 15.277], [7.42, 4.082, 18.772], [0.109, 5.282, 13.125], [2.044, 3.944, 18.987], [5.055, 3.415, 16.361], [2.878, 8.804, 18.794], [7.853, 2.016, 17.117], [2.425, 2.39, 18.932], [9.298, 2.461, 18.689], [6.944, 3.514, 14.327], [1.009, 5.485, 11.968]]}, "run_times": ["melt and quench of 2 cells with the learned potential PET-MAD, 64 runs (162 atoms): 1,854 to 4,591 s each on 4 vCPUs (AMD EPYC, Intel Xeon).", "r²SCAN relaxation, 128 runs (162 atoms): 320 to 6,192 s each on 16 vCPUs (AMD EPYC, Intel Xeon).", "HSE06 single point, 4 runs (162 atoms): 455 to 1,738 s each on 16 vCPUs (AMD EPYC, Intel Xeon)."]}